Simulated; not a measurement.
{"formula": "SrLa2Ir", "space_group": "R3m", "property": "magnetic ground state among collinear orders", "method": {"name": "r²SCAN", "program": "dft", "known_error": "On metals with no moment on V to Ni or in an f shell in our tests, it told rightly whether a magnet has a net moment or is an antiferromagnet in 4 of 7, gave moments to 7 of 18 that have no magnetic order, and made weak magnets' moments several times too large. Its competing phases and elements may have used any of our builds. Put on one zero, their energies agreed within 0.13 meV per atom in nine of ten, but about one magnetic run in fifty ended in another state."}, "notes": ["The moments are spins alone, and a site's is that within a sphere whose radius is about 0.4 of its atom's shortest bond.", "A label such as La1 counts that element's sites, in the structure's order.", "The values leave out spin–orbit coupling.", "r²SCAN can give a metal moments that are too large, or that the real one lacks, and can choose the wrong order."], "caution": "Some of these results are doubtful; see the notes after them.", "structure": {"cell": {"a": 4.256, "c": 30.519}, "sites": [["Sr", "3a", 0, 0, 0], ["La", "3a", 0, 0, 0.2177], ["La", "3a", 0, 0, 0.4532], ["Ir", "3a", 0, 0, 0.8359]], "relaxed_in": "r²SCAN", "starting_structure": "a calculated one from the Alexandria database"}, "values": {"magnetic_order": "antiferromagnetic", "kind_of_order_is_decided_in_this_method": false, "net_moment_μB_per_formula_unit": 0.0, "site_moments_μB": {"Sr": [0.05, -0.05], "La1": [0.04, -0.04]}, "list_of_orders": [{"order": "the ground state's order", "energy_meV_per_magnetic_atom": -17.4}, {"order": "parallel spins", "energy_meV_per_magnetic_atom": 0}, {"order": "no moments", "energy_meV_per_magnetic_atom": 13.0}]}, "ground_state": {"method": "r²SCAN", "program": "dft", "energy_above_hull_meV_per_atom": 0}, "notes_on_the_results": {"notes": ["By their coarse meshes of k-points, the list's energies can be several meV off.", "The magnetic order is undecided, since the lowest states are too close to rank with confidence. One of them has a net moment of 0.4 μB per formula unit, and the values are for another. Spins are opposed in all of the La1–La2 pairs at 3.87 Å and in none of the La1–La1 pairs at 4.26 Å. The spins form (001) layers 3.0 to 7.2 Å apart, two up and two down.", "This is the lowest state found from seven collinear starts. The list's distances and energies, per La, are from rougher runs with fewer k-points, on the structure relaxed from parallel spins. With the two compared states relaxed and with the full k-points, this state lies 3.6 meV per La below parallel spins. Most of the moment lies outside the spheres of the atoms that count as magnetic, so these energies aren't couplings between those atoms' spins."]}}